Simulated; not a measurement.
{"formula": "Y4BTe3", "space_group": "Cmmm", "property": "optical response and colour of a metal", "method": {"name": "r²SCAN+rVV10", "program": "dft", "known_error": "In our tests on 21 metals, its reflectance near 633 nm missed the measured one by 4 percentage points in the median, but by 19 to 28 in copper, TiN and AuAl₂, and in an earlier test by 38 in VN."}, "notes": ["The spectrum is that of independent particles, without local fields or spin–orbit coupling. The free electrons' damping isn't calculated, but taken as 0.1 eV. The transitions between bands are smeared by 0.1 eV, and their lifetimes, which would smooth peaks and dips, are left out.", "A reflectance is a flat surface's at normal incidence, and the colour is that of its mirror reflection in daylight. They and ε are means over polarisations. The film is free-standing and has that mean ε, and the sunlight is AM1.5G. The sphere is far smaller than the wavelength, and a value for a range is a mean over photon energy. The dip is the lowest clear local minimum from 390 to 750 nm, and its place is only rough.", "The lowest plasmon is taken as the first energy at which ε₁ rises through zero with an ε₂ under 2, or under 5 if that zero is sharp. The strongest peak of energy loss can lie far higher. Over 8 eV ε₁ often grazes zero, so the plasmon can be many eV wide, and another zero could have counted. Its energy hasn't been tested against measurement."], "structure": {"cell": {"a": 8.624, "b": 12.046, "c": 4.138}, "sites": [["Y", "4g", 0.2924, 0, 0], ["Y", "4j", 0, 0.2832, 0.5], ["B", "2c", 0.5, 0, 0.5], ["Te", "2d", 0, 0, 0.5], ["Te", "4e", 0.25, 0.25, 0]], "relaxed_in": "r²SCAN+rVV10", "starting_structure": "a calculated one from the Alexandria database"}, "values": {"unscreened_plasma_energy_of_free_electrons_eV": 2.95, "least_unscreened_plasma_energy_over_polarisations_eV": 2.45, "polarisation_of_plasmon_and_onset": "along c", "lowest_plasmon_eV": 15.31, "interband_onset_eV": null, "reflectance_percent": {"450 nm": 28, "550 nm": 25, "633 nm": 28, "650 nm": 29}, "permittivity_at_633_nm": {"ε1": 3.8, "ε2": 6.4}, "dip_in_reflectance": {"wavelength_nm": 570, "reflectance_percent": 24}, "interband_ε2": {"0.5 eV": 5.3, "0.75 eV": 3.4, "1 eV": 7.7, "1.25 eV": 11, "1.5 eV": 9.4, "2 eV": 5.8, "3 eV": 6.8, "5 eV": 9.1}, "colour_CIELAB": {"L*": 58, "a*": 1, "b*": -4, "C*": 4}, "sunlight_absorbed_by_an_opaque_piece_percent": 66, "daylight_through_a_10_nm_film_percent": 57, "width_of_hyperbolic_range_eV": 0.0, "absorption_of_a_small_sphere_in_water_um2_per_um3": {"400 to 700 nm": 13, "700 to 1350 nm": 8.3}, "mean_interband_ε2_from_800_to_2500_nm": 7.5}, "ground_state": {"method": "r²SCAN+rVV10", "program": "dft", "energy_above_hull_meV_per_atom": 43, "magnetic_order": "none"}, "notes_on_the_results": {"notes": ["The free electrons' plasma energy is 2.95 eV (3.0 along a, 2.4 along b and 3.3 along c). The plasmon is given for light polarised along c, where the crystal conducts best. That polarisation's ε₁ first rises through zero at 0.85 eV, but with an ε₂ of 7.4 that is too damped to count as a plasmon. The lowest zero that is sharp, or has little loss, is the plasmon at 15.31 eV.", "Up to 8 eV, the mean ε₂ of the transitions between bands has local peaks of 11 at 1.3 eV, 11 at 4.3 eV and 6.4 at 7.7 eV. For light polarised along c, the ε₂ of the transitions between bands is already over 1 at 0.3 eV, the lowest energy that is looked at, so no onset is given. A clear window, in which it stays under 1 just above the plasmon, is looked for only where the plasmon lies under 5 eV.", "At 633 nm, by axis, ε is 4.8 + 8.3i along a, 3.0 + 6.8i along b and 3.5 + 4.0i along c. Depending on the polarisation, it reflects 33% along a, 30% along b and 20% along c, a contrast of 13 points.", "Between 0.5 and 5 eV, a small sphere of it in water absorbs with its most prominent peak at 0.73 eV, where its cross-section for each volume is 10 μm² per μm³ and ε is −2.7 + 4.0i for the polarisation that absorbs most. By 5 eV that cross-section has risen further, to 44. The sphere's plasmon needs ε₁ near −3.5 and a small ε₂.", "From 7.28 eV to 7.65 eV, ε₁ is negative for one polarisation and positive for another, and that is the widest of several such stretches. But to count as hyperbolic it has to be larger in size than ε₂ in both, and no such range is 0.05 eV wide. Within that stretch it comes nearest at 7.52 eV, where ε is −1.5 + 6.0i along a, 0.62 + 5.7i along b and −1.2 + 6.0i along c."]}, "run_times": {"this_property": ["r²SCAN+rVV10 single point with independent-particle optics (8 atoms, 288 k-points, 144-point k-mesh for the optics, 129 bands, k·p interpolation between the k-points): 89 s on 4 vCPUs (AMD EPYC)."]}}